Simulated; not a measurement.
{"formula": "YScIr2", "space_group": "Cmmm", "property": "Mössbauer parameters", "of": {"nucleus": "193Ir"}, "method": {"name": "r²SCAN", "program": "dft", "known_error": "These runs use's own PAW data, which differ from the ground state's."}, "notes": ["Spin–orbit coupling is left out, which can move the gradients at and beside Ir. In our tests it moved some heavy elements' by next to nothing, and Bi's in Bi₂Se₃ by over half."], "caution": "The crystal's structure or ground state is in some doubt; see the notes after the results.", "structure": {"cell": {"a": 6.57, "b": 6.762, "c": 3.291}, "sites": [["Y", "2a", 0, 0, 0], ["Sc", "2b", 0.5, 0, 0], ["Ir", "4f", 0.25, 0.25, 0.5]], "relaxed_in": "r²SCAN", "starting_structure": "a calculated one from the Alexandria database"}, "values": {"sites": {"Ir": {"isomer_shift_mm_per_s": 1.19, "quadrupole_splitting_mm_per_s": 1.22, "Vzz_1e21_V_per_m2": 7.71, "asymmetry": 0.38, "Vzz_axis": "at 39° to its shortest bond (to Y)"}}}, "ground_state": {"method": "r²SCAN", "program": "dft", "energy_above_hull_meV_per_atom": 62, "magnetic_order": "none"}, "notes_on_the_results": {"notes": ["The parameters are for atoms at rest. Velocities are for the γ ray of 73 keV. The splitting has the sign of eQVzz, for the ground level's tabulated quadrupole moment Q of +751 mb (Stone, IAEA, INDC(NDS)-0833, 2021).", "By Löwdin's projections in the DFT code, Ir's d orbitals hold 8.14 electrons, and dxy + dx²−y² − (dxz + dyz)/2 − dz² is −0.04, with z along the axis of Vzz. These counts move charge from anions to cations, so they compare only between sites with like neighbours, and to about 0.03 electron. A positive imbalance makes Vzz more positive, but uneven p orbitals, which aren't counted, often outweigh it.", "The isomer shift is against Ir metal, from the density at the nucleus by a straight line that is fitted to the measured shifts of 7 sites. So few sites make the known error itself unsure, and five of them are complex ions, which we calculated in salts of our own choice.", "The remaining notes are on the crystal's structure and ground state.", "Another structure of this formula, one from Alexandria in space group P4/mmm, lies 34 meV per atom below the crystal."]}, "run_times": {"this_property": ["r²SCAN single point with electric field gradients (4 atoms, 13,294 k-points): 2.1 min on 4 vCPUs (Intel Xeon).", "r²SCAN single point with electric field gradients on a coarser k-mesh as a check (4 atoms, 5,508 k-points): 81 s on 4 vCPUs (Intel Xeon).", "r²SCAN single point (4 atoms, 2,940 k-points): 48 s on 4 vCPUs (Intel Xeon).", "Together these used 17 vCPU-minutes."]}}